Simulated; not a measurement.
{"series": "The ions of MH2F3, in the gas", "what_changes": "the central atom, M", "about": "These values are gathered from the members' own records, and the series may have further members that aren't given here. A pair of members is compared in the methods that have both. The methods disagree on it if two put it in opposite orders, each by more than any stated margin, and it's otherwise too close to tell if one is within that margin. Signs are counted likewise. A percentage is null where the mean size is within the margin. Agreement between methods doesn't show that they're right.", "quantities": [{"quantity": "the vertical ionisation energy, in eV", "methods_and_checks": ["Single points in PySCF, in a triple-zeta basis with diffuse functions (quadruple zeta for CCSD(T)), on ωB97X-D3(BJ) structures, with a shared spin–orbit shift and, unless the value is vertical, zero-point energy. A member may never have been made. The check that follows covers only the members that are marked as within it. On 24 measured vertical ionisation energies of transition metals' compounds (d⁰ and d¹⁰ halides and oxides, metallocenes and two carbonyls), ωB97M-V is off by a mean of 0.22 eV (2.3%), which passes the limit of 5% that was set beforehand, as do its trends."], "members": [{"member": "TaH2F3", "ωB97M-V": 12.0, "PBE0-D3(BJ)": 11.76, "r²SCAN-D4": 11.55, "B2GP-PLYP-D3(BJ)": 11.89, "CCSD(T)": 11.94}, {"member": "MoH2F3", "ωB97M-V": 9.78, "PBE0-D3(BJ)": 9.75, "r²SCAN-D4": 9.47, "B2GP-PLYP-D3(BJ)": 9.65, "CCSD(T)": 9.7}, {"member": "WH2F3", "ωB97M-V": 9.05, "PBE0-D3(BJ)": 8.97, "r²SCAN-D4": 8.73, "B2GP-PLYP-D3(BJ)": 8.89, "CCSD(T)": 8.9}], "agreement": {"margin": 0.05, "all methods": {"on_each_member's_sign": {"agree": 3, "disagree": 0}, "on_each_pair's_order": {"agree": 3, "disagree": 0}}, "PBE0-D3(BJ) against ωB97M-V": {"on_each_member's_sign": {"agree": 3, "disagree": 0}, "on_each_pair's_order": {"agree": 3, "disagree": 0}, "mean_difference": -0.117, "mean_absolute_difference_as_percent_of_the_mean_size": 1.1, "mean_absolute_difference_in_changes_between_members_as_percent_of_their_mean_size": 7.1}, "r²SCAN-D4 against ωB97M-V": {"on_each_member's_sign": {"agree": 3, "disagree": 0}, "on_each_pair's_order": {"agree": 3, "disagree": 0}, "mean_difference": -0.36, "mean_absolute_difference_as_percent_of_the_mean_size": 3.5, "mean_absolute_difference_in_changes_between_members_as_percent_of_their_mean_size": 4.7}, "B2GP-PLYP-D3(BJ) against ωB97M-V": {"on_each_member's_sign": {"agree": 3, "disagree": 0}, "on_each_pair's_order": {"agree": 3, "disagree": 0}, "mean_difference": -0.133, "mean_absolute_difference_as_percent_of_the_mean_size": 1.3, "mean_absolute_difference_in_changes_between_members_as_percent_of_their_mean_size": 1.7}, "CCSD(T) against ωB97M-V": {"on_each_member's_sign": {"agree": 3, "disagree": 0}, "on_each_pair's_order": {"agree": 3, "disagree": 0}, "mean_difference": -0.0967, "mean_absolute_difference_as_percent_of_the_mean_size": 0.9, "mean_absolute_difference_in_changes_between_members_as_percent_of_their_mean_size": 3.1}}}, {"quantity": "the adiabatic ionisation energy, in eV", "methods_and_checks": ["Single points in PySCF, in a triple-zeta basis with diffuse functions (quadruple zeta for CCSD(T)), on ωB97X-D3(BJ) structures, with a shared spin–orbit shift and, unless the value is vertical, zero-point energy. A member may never have been made. Each ion has the lowest form that any start reached. Other isomers weren't searched for, and may lie lower. The check that follows covers only the members that are marked as within it. On 23 measured adiabatic ionisation energies of transition metals' compounds (small oxides, carbonyls, Cp compounds and three monofluorides), ωB97M-V is off by a mean of 0.22 eV (2.9%), which passes the limit of 5% that was set beforehand, as do its trends."], "members": [{"member": "TaH2F3", "note": "TaH2F3⁺ has 1 new H–H contact at a bonding distance (0.76 Å). So this value isn't comparable with an intact ion's.", "ωB97M-V": 9.0, "PBE0-D3(BJ)": 8.97, "r²SCAN-D4": 8.94, "B2GP-PLYP-D3(BJ)": 8.95, "CCSD(T)": 9.0}, {"member": "MoH2F3", "note": "MoH2F3⁺ has 1 new H–H contact at a bonding distance (0.79 Å). So this value isn't comparable with an intact ion's.", "ωB97M-V": 8.77, "PBE0-D3(BJ)": 8.76, "r²SCAN-D4": 8.76, "B2GP-PLYP-D3(BJ)": 8.74, "CCSD(T)": 8.86}, {"member": "WH2F3", "ωB97M-V": 8.68, "PBE0-D3(BJ)": 8.58, "r²SCAN-D4": 8.4, "B2GP-PLYP-D3(BJ)": 8.55, "CCSD(T)": 8.6}], "agreement": {"margin": 0.05, "all methods": {"on_each_member's_sign": {"agree": 3, "disagree": 0}, "on_each_pair's_order": {"agree": 3, "disagree": 0}}, "PBE0-D3(BJ) against ωB97M-V": {"on_each_member's_sign": {"agree": 3, "disagree": 0}, "on_each_pair's_order": {"agree": 3, "disagree": 0}, "mean_difference": -0.0467, "mean_absolute_difference_as_percent_of_the_mean_size": 0.5, "mean_absolute_difference_in_changes_between_members_as_percent_of_their_mean_size": 28.1}, "r²SCAN-D4 against ωB97M-V": {"on_each_member's_sign": {"agree": 3, "disagree": 0}, "on_each_pair's_order": {"agree": 3, "disagree": 0}, "mean_difference": -0.117, "mean_absolute_difference_as_percent_of_the_mean_size": 1.3, "mean_absolute_difference_in_changes_between_members_as_percent_of_their_mean_size": 84.4}, "B2GP-PLYP-D3(BJ) against ωB97M-V": {"on_each_member's_sign": {"agree": 3, "disagree": 0}, "on_each_pair's_order": {"agree": 3, "disagree": 0}, "mean_difference": -0.07, "mean_absolute_difference_as_percent_of_the_mean_size": 0.8, "mean_absolute_difference_in_changes_between_members_as_percent_of_their_mean_size": 31.2}, "CCSD(T) against ωB97M-V": {"on_each_member's_sign": {"agree": 3, "disagree": 0}, "on_each_pair's_order": {"agree": 3, "disagree": 0}, "mean_difference": 0.00333, "mean_absolute_difference_as_percent_of_the_mean_size": 0.6, "mean_absolute_difference_in_changes_between_members_as_percent_of_their_mean_size": 53.1}}}, {"quantity": "the adiabatic electron affinity, in eV", "methods_and_checks": ["Single points in PySCF, in a triple-zeta basis with diffuse functions (quadruple zeta for CCSD(T)), on ωB97X-D3(BJ) structures, with a shared spin–orbit shift and, unless the value is vertical, zero-point energy. A member may never have been made. Each ion has the lowest form that any start reached. Other isomers weren't searched for, and may lie lower. The check that follows covers only the members that are marked as within it. On 36 measured adiabatic electron affinities of transition metals' compounds (mostly oxides and carbonyls, with only two halides), ωB97M-V is off by a mean of 0.20 eV (9.8%), which passes the limit of 12% that was set beforehand, as do its trends."], "members": [{"member": "TaH2F3", "ωB97M-V": 1.37, "PBE0-D3(BJ)": 1.26, "r²SCAN-D4": 1.21, "B2GP-PLYP-D3(BJ)": 1.28, "CCSD(T)": 1.38}, {"member": "MoH2F3", "ωB97M-V": 2.22, "PBE0-D3(BJ)": 2.09, "r²SCAN-D4": 2.04, "B2GP-PLYP-D3(BJ)": 2.16, "CCSD(T)": 2.22}, {"member": "WH2F3", "note": "The triplet of WH2F3⁻ lies too close to its singlet to be sure of its spin. In ωB97M-V, WH2F3⁻ is a mixture of spins (⟨S²⟩ is 0.32, against 0.00 for a pure singlet), and no energy is corrected for that.", "ωB97M-V": 2.23, "PBE0-D3(BJ)": 2.05, "r²SCAN-D4": 2.05, "B2GP-PLYP-D3(BJ)": 2.12, "CCSD(T)": 2.27}], "agreement": {"margin": 0.05, "all methods": {"on_each_member's_sign": {"agree": 3, "disagree": 0}, "on_each_pair's_order": {"agree": 2, "disagree": 0, "too_close_to_tell": 1}}, "PBE0-D3(BJ) against ωB97M-V": {"on_each_member's_sign": {"agree": 3, "disagree": 0}, "on_each_pair's_order": {"agree": 2, "disagree": 0, "too_close_to_tell": 1}, "mean_difference": -0.14, "mean_absolute_difference_as_percent_of_the_mean_size": 7.2, "mean_absolute_difference_in_changes_between_members_as_percent_of_their_mean_size": 8.1}, "r²SCAN-D4 against ωB97M-V": {"on_each_member's_sign": {"agree": 3, "disagree": 0}, "on_each_pair's_order": {"agree": 2, "disagree": 0, "too_close_to_tell": 1}, "mean_difference": -0.173, "mean_absolute_difference_as_percent_of_the_mean_size": 8.9, "mean_absolute_difference_in_changes_between_members_as_percent_of_their_mean_size": 2.3}, "B2GP-PLYP-D3(BJ) against ωB97M-V": {"on_each_member's_sign": {"agree": 3, "disagree": 0}, "on_each_pair's_order": {"agree": 2, "disagree": 0, "too_close_to_tell": 1}, "mean_difference": -0.0867, "mean_absolute_difference_as_percent_of_the_mean_size": 4.5, "mean_absolute_difference_in_changes_between_members_as_percent_of_their_mean_size": 5.8}, "CCSD(T) against ωB97M-V": {"on_each_member's_sign": {"agree": 3, "disagree": 0}, "on_each_pair's_order": {"agree": 2, "disagree": 0, "too_close_to_tell": 1}, "mean_difference": 0.0167, "mean_absolute_difference_as_percent_of_the_mean_size": 0.9, "mean_absolute_difference_in_changes_between_members_as_percent_of_their_mean_size": 4.7}}}, {"quantity": "the peak of the total cross section for ionisation by electrons, in Å²", "methods_and_checks": ["The binary-encounter-Bethe (BEB) model, on PySCF's Hartree–Fock orbitals with its threshold moved to DFT's ionisation energy, or on G₀W₀'s levels from ωB97X-D3(BJ). Both have core potentials beyond Ne. On 1 measured peak cross section of a transition metal's compound, BEB on Hartree–Fock's levels is off by 0.30 Å² (2.0%), but that is too few to judge."], "members": [{"member": "TaH2F3", "BEB on Hartree–Fock's levels": 7.07, "BEB on G₀W₀'s levels": 8.36}, {"member": "MoH2F3", "BEB on Hartree–Fock's levels": 7.49, "BEB on G₀W₀'s levels": 9.04}, {"member": "WH2F3", "BEB on Hartree–Fock's levels": 7.52, "BEB on G₀W₀'s levels": 9.0}], "agreement": {"BEB on G₀W₀'s levels against BEB on Hartree–Fock's levels": {"on_each_member's_sign": {"agree": 3, "disagree": 0}, "on_each_pair's_order": {"agree": 2, "disagree": 1}, "mean_difference": 1.44, "mean_absolute_difference_as_percent_of_the_mean_size": 19.6, "mean_absolute_difference_in_changes_between_members_as_percent_of_their_mean_size": 57.8}}}, {"quantity": "the mean static electronic polarisability, in Å³", "methods_and_checks": ["ωB97M-V without its VV10 term, in PySCF, with all electrons in x2c-TZVPPall and diffuse functions. The polarisability is the electronic part alone, from the dipole in small static fields. The check that follows covers only the members that are marked as within it. On 16 measured polarisabilities (of hydrides, halides, three metallocenes and OsO4), ωB97M-V is off by a mean of 0.31 Å³ (3.6%), which passes the limit of 6% that was set beforehand, as do its trends."], "members": [{"member": "TaH2F3", "ωB97M-V": 6.46}, {"member": "MoH2F3", "ωB97M-V": 6.18}, {"member": "WH2F3", "ωB97M-V": 6.43}]}]}